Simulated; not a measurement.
{"formula": "SrAl2Ge2", "space_group": "Pnma", "property": "Bader charges", "method": {"name": "r²SCAN, with Bader's analysis of the density", "program": "our DFT code", "known_error": "In our tests on over 100 crystals, our DFT code's and VASP's mean charges of an element differed by 0.01 e in the median, and by about 0.3 e at most, in perchlorates, where our DFT code's match a calculation with all the electrons."}, "notes": ["Sites are numbered by element in the order of the structure's list, and are given only where an element's atoms differ by 0.05 e or more.", "A Bader charge is not an oxidation state: in a salt it's usually smaller, and in an alloy it also counts how the atoms share the space.", "Our own script averages the atoms' charges, and gives any maximum of the density on a bond between two like atoms of a non-metal or metalloid to those atoms.", "Electrons between the atoms, as in an electride, count as an atom's unless the density has a maximum there."], "caution": "The crystal's structure or ground state is in some doubt; see the notes after the results.", "structure": {"cell": {"a": 10.136, "b": 4.168, "c": 10.822}, "sites": [["Sr", "4c", 0.2485, 0.25, 0.1808], ["Al", "4c", 0.4042, 0.25, 0.453], ["Al", "4c", 0.4558, 0.25, 0.8889], ["Ge", "4c", 0.0224, 0.25, 0.8364], ["Ge", "4c", 0.1556, 0.25, 0.4648]], "relaxed_in": "r²SCAN", "starting_structure": "a guess, made by putting other elements into another crystal's structure, and relaxing or resizing it with learned potentials"}, "values": {"mean_charges_e": {"Sr": 1.43, "Al": 1.7, "Ge": -2.42}, "charges_of_unlike_sites_e": {"Al1": 1.68, "Al2": 1.73}, "mean_basin_volumes_Å3": {"Sr": 20.2, "Al": 9.7, "Ge": 37.4}}, "ground_state": {"method": "r²SCAN", "program": "our DFT code", "energy_above_hull_meV_per_atom": 44, "magnetic_order": "none"}, "notes_on_the_results": {"notes": ["The remaining notes are on the crystal's structure and ground state.", "The crystal lies 44 meV per atom above another structure of this formula, one from the Materials Project in space group P-3m1.", "The ground state's bands, in r²SCAN, touch or overlap only slightly, and that functional can close a real gap."]}, "run_times": {"this_property": ["Our DFT code, r²SCAN single point with Bader charges (20 atoms, 216 k-points): 19 s on 16 vCPUs (AMD EPYC)."]}}